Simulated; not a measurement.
{"formula": "Ca2ZrWO6", "space_group": "P2_1/c", "property": "effective masses", "method": {"name": "r²SCAN+U without spin–orbit coupling or phonons, as the bare bands' conductivity masses, averaged over each edge's carriers at 300 K", "program": "The DFT code and BoltzTraP2 26.3.1"}, "notes": ["A carrier's mass is the harmonic mean over directions.", "The distance to the next band is the least at one k-point, among the states within 0.1 eV of the edge.", "Spin–orbit coupling on its heavy atoms can change the masses markedly.", "The moments are held in their order, which a real crystal may have lost at 300 K. Another order, even of nearly the same energy, can halve or double a heavy mass.", "These masses can depend strongly on the U, and with the same U two codes differed by a quarter in one of our tests. Real carriers in such a crystal may hop as small polarons, which are left out.", "The remaining notes are on the crystal's structure and ground state.", "The gap in r²SCAN+U may be too narrow, but a U on Mo or W can also open a gap in a crystal that is really a metal.", "The magnetic orders were compared without spin–orbit coupling, which is strong on W, and can change which is lowest.", "r²SCAN+U can choose the wrong magnetic order, or give one to a crystal that really has none."], "caution": "Some of these results are doubtful; see the notes after them.", "values": {"electron_mass_mₑ": 3.0, "electron_masses_by_direction_mₑ": {"at 2° from the normal to the ab plane": 1.4, "at 2° from a": 5.6, "along b": 8.8}, "electron_density_of_states_mass_mₑ": 2.9, "effective_density_of_conduction_states_at_300_K_per_cm3": 1.3e+20, "distance_to_the_next_conduction_band_of_its_spin_eV": 0.04, "hole_mass_mₑ": 5.3, "hole_masses_by_direction_mₑ": {"along a": 2.0, "along b": 27, "normal to the ab plane": 35}, "hole_density_of_states_mass_mₑ": 10, "effective_density_of_valence_states_at_300_K_per_cm3": 8.1e+20, "distance_to_the_next_valence_band_of_its_spin_eV": 0.0}, "structure": {"cell": {"a": 5.548, "b": 5.719, "c": 9.645, "beta": 125.19}, "sites": [["Ca", "4e", 0.2659, 0.0528, 0.7493], ["Zr", "2a", 0, 0, 0], ["W", "2d", 0.5, 0, 0.5], ["O", "4e", 0.1521, 0.0355, 0.2552], ["O", "4e", 0.2545, 0.7051, 0.0562], ["O", "4e", 0.3591, 0.2092, 0.0541]], "relaxed_in": "r²SCAN+U (U = 3 eV on W)", "starting_structure": "a guess, made by putting other elements into a known structure and scaling its cell"}, "ground_state": {"method": "r²SCAN+U", "program": "dft", "energy_above_hull_meV_per_atom": 57, "magnetic_order": "antiferromagnetic"}, "notes_on_the_results": {"notes": ["The magnetic cell is twice as large as the crystal's primitive cell. That folds the bands, so the next band can be the same one, brought from another wavevector.", "The remaining notes are on the crystal's structure and ground state.", "The lowest calculated mixture of competing phases rests on the fitted energy of W, with which that metal's compounds are usually off by 0.1 eV for each of its atoms, and seldom by over 0.3. Alloys and other metal-rich compounds of W are left out in r²SCAN+U, and one of them might lower the mixture."], "on_the_method": {"known_error": "We have no test on magnets or on bands as narrow as its holes', whose masses depend strongly on the functional and the U, and whose real carriers often hop as small polarons."}}, "run_times": {"this_property": ["r²SCAN+U single point with band energies, 6 runs (40 atoms, 96 k-points, spin-polarised): from 81 s (bands at 1 k-point) to 22 min (bands at 259 k-points) on 16 vCPUs, summing to 49 min.", "BoltzTraP2, band interpolation and Boltzmann transport (40 atoms, 12 bands, 515 irreducible k-points): 6 s on 4 vCPUs (Intel Xeon).", "Together these used 13 vCPU-hours."]}}